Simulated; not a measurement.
{"material": "WIr₃ on β-Ga₂O₃(100)", "family": "contacts to zinc oxide and gallium oxide", "design": {"semiconductor": "beta-Ga2O3", "face": "(100)", "contact": "WIr3"}, "name": "WIr₃ on β-Ga₂O₃(100)", "semiconductor": "beta-Ga2O3", "semiconductor_face": "(100)", "contact": "WIr3", "contact_structure": "relaxed from COD 1538094", "contact_space_group": "P6_3/mmc", "spin": "none, so any magnetic order is left out", "terminating_element": null, "segregated_element": null, "method": "Periodic cells of alternating semiconductor and contact, each with two interfaces and its own orientation of the contact, which takes the strain. The learned potential PET-MAD chose each cell's endings and arrangement. The DFT code then relaxed all but the semiconductor's middle in r²SCAN (PAW, 480 eV). A barrier joins r²SCAN's Fermi level to the bulk's HSE06 band edges through the electrostatic potential in that middle. It and the interface energy are means of the cell's two interfaces. The interface energy is against the bulk semiconductor and the strained contact, whose strain energy is the learned potential's, at the chemical potentials given, which are in the middle of any range that is left free, and against the pure element for any added atoms. That with no reservoir has each cell at the potentials that favour it least, of those that the two crystals allow. A relaxation has settled once its forces are under 0.12 eV/Å and the next step promises under 0.03 eV, or once they are under 0.35 eV/Å and two steps have gained under 0.03 eV.", "check_against_measurements": {"summary": "This method failed its comparison with measurements on such contacts. Against published electron barriers of 28 contacts on ZnO and β-Ga₂O₃, it was 0.57 eV off (root mean square), and 0.28 eV too low on average. The difference between two contacts was 0.75 eV off, which is worse than the 0.25 eV of predicting none, as it makes barriers vary with the metal far more than measured ones do. Compounds and interface energies are unchecked. That comparison came before the search was made to favour stoichiometric faces, and a rerun of most of its cases was still worse than predicting none. The calculated gaps of ZnO and β-Ga₂O₃ are only 2.50 and 4.19 eV, against a measured 3.35 (as quoted in Allen's thesis, University of Canterbury, 2008) and 4.88 (as quoted by Mock et al., Physical Review B 96, 245205, 2017), so hole barriers are probably too low. So these values are this method's, and aren't known to be a real contact's.", "properties": {}}, "notes": ["every interface is clean and at 0 K; the search lets the outer 3 to 4 Å of each crystal mix, which for a reactive metal can take up most or all of the contact, as that may be only 11 Å thick", "the search is short and can miss the lowest arrangement, and the barriers have no image lowering or band bending", "the k-mesh is shifted to leave out the zone's centre, so states at a band's very edge aren't sampled; a negative barrier means that the Fermi level lies in the band, and its size is rough", "in choosing the cells, any more or less O than a stoichiometric face has was priced at whichever end of the semiconductor's range of chemical potentials favours it least"], "caution": "Some of these results are doubtful; see the notes after them.", "electron_barrier_eV": 0.57, "hole_barrier_eV": 3.62, "hse06_band_gap_eV": 4.19, "interface_energy_J_per_m2": 2.74, "interface_energy_with_no_reservoir_J_per_m2": 2.74, "values_are": "means over the cells", "cells_without_a_result": 0, "barrier_standard_error_eV": 0.19, "barrier_standard_error_is": "from the 0.27 eV by which such a contact's cells usually scatter", "chemical_potentials_against_the_elements_eV": {"Ga": -2.61, "O": -1.74, "W": -0.73, "Ir": -0.24}, "cells": [{"contact_face": "(10-10)", "contact_strains_percent": [5.4, 3.6], "area_angstrom2": 52.9, "formula": "Ga50Ir36O75W12", "electron_barrier_eV": 0.48, "hole_barrier_eV": 3.71, "interface_energy_J_per_m2": 2.68, "k_mesh": [6, 4, 1], "largest_force_eV_per_angstrom": 0.07, "relaxation_settled": true, "thickest_mixed_layer_angstrom": 0.0, "contact_atoms": 48, "contact_atoms_over_3.6_angstrom_from_the_semiconductors": 32, "structure_from_the_learned_potential": {"lattice_angstrom": [[0.0, 5.808, 0.0], [-9.115, 0.0, 0.0], [-0.532, 0.399, 40.037]], "species": ["Ir", "Ir", "W", "W", "Ir", "Ir", "Ir", "Ir", "Ir", "Ir", "Ir", "Ir", "Ir", "Ir", "W", "W", "Ga", "O", "O", "O", "O", "Ga", "Ga", "O", "O", "Ga", "Ga", "Ga", "O", "O", "O", "O", "O", "O", "Ga", "Ga", "Ga", "Ga", "Ga", "Ga", "O", "O", "O", "O", "O", "O", "O", "O", "O", "O", "O", "O", "Ga", "Ga", "Ga", "Ga", "Ga", "Ga", "O", "O", "O", "O", "O", "O", "Ga", "Ga", "Ga", "Ga", "Ga", "Ga", "O", "O", "O", "O", "O", "O", "O", "O", "O", "O", "O", "O", "Ga", "Ga", "Ga", "Ga", "Ga", "Ga", "O", "O", "O", "O", "O", "O", "Ga", "Ga", "Ga", "Ga", "Ga", "Ga", "O", "O", "O", "O", "O", "O", "O", "O", "O", "O", "O", "O", "Ga", "Ga", "Ga", "Ga", "Ga", "Ga", "O", "O", "O", "O", "O", "O", "Ga", "Ga", "Ga", "Ga", "O", "O", "O", "Ga", "Ga", "O", "O", "O", "O", "O", "O", "Ga", "Ga", "W", "W", "Ir", "Ir", "Ir", "Ir", "Ir", "Ir", "Ir", "Ir", "Ir", "Ir", "W", "Ir", "W", "Ir", "W", "W", "Ir", "Ir", "Ir", "Ir", "Ir", "Ir", "Ir", "Ir", "Ir", "Ir", "Ir", "Ir", "W", "W"], "cartesian_positions_angstrom": [[-9.109, 4.129, -16.113], [-4.554, 4.138, -16.098], [-9.113, 1.263, -16.091], [-4.557, 1.27, -16.045], [-2.276, 5.594, -15.372], [-6.832, 5.596, -15.377], [-2.266, 2.721, -15.312], [-6.841, 2.717, -15.314], [-9.108, 5.672, -13.838], [-4.553, 5.652, -13.787], [-4.551, 2.688, -13.775], [-9.112, 2.713, -13.717], [-2.214, 4.217, -13.111], [-6.891, 4.215, -13.114], [-2.277, 1.197, -13.112], [-6.843, 1.196, -13.114], [-9.113, 3.049, -11.188], [-1.849, 1.37, -11.199], [-7.263, 1.374, -11.198], [-7.54, 4.203, -10.95], [-1.573, 4.198, -10.945], [-3.157, 3.028, -10.816], [-5.957, 3.029, -10.821], [-4.555, 1.716, -10.857], [-4.555, 4.329, -10.758], [-7.558, -0.014, -9.981], [-1.552, -0.016, -9.98], [-4.555, 0.143, -9.931], [-9.114, 2.84, -9.145], [-9.112, 0.085, -9.066], [-6.088, 0.082, -8.934], [-3.022, 0.082, -8.935], [-3.024, 2.888, -8.908], [-6.09, 2.89, -8.91], [-1.463, 2.899, -7.94], [-7.649, 2.9, -7.94], [-4.558, 2.917, -7.849], [0.001, 5.755, -7.033], [-6.088, 5.722, -7.016], [-3.026, 5.722, -7.016], [-1.479, 4.517, -7.071], [-7.634, 4.517, -7.07], [-4.556, 4.525, -6.986], [-7.629, 1.345, -6.914], [-1.483, 1.345, -6.914], [-4.557, 1.333, -6.881], [-3.019, 0.147, -5.072], [0.001, 0.148, -5.064], [-6.095, 0.147, -5.072], [-3.038, 2.77, -4.931], [0.0, 2.77, -4.931], [-6.076, 2.77, -4.931], [-1.519, 1.561, -4.864], [-7.596, 1.561, -4.864], [-4.557, 1.561, -4.864], [-3.038, 4.38, -4.054], [0.0, 4.38, -4.054], [-6.076, 4.38, -4.054], [-1.519, 4.423, -3.02], [-7.596, 4.423, -3.02], [-4.557, 4.423, -3.02], [-1.519, 1.426, -2.931], [-7.596, 1.426, -2.931], [-4.557, 1.426, -2.931], [0.0, 1.469, -1.897], [-6.076, 1.469, -1.897], [-3.038, 1.469, -1.897], [-1.519, 4.288, -1.087], [-7.596, 4.288, -1.087], [-4.557, 4.288, -1.087], [0.0, 3.079, -1.02], [-6.076, 3.079, -1.02], [-3.038, 3.079, -1.02], [0.0, 5.69, -0.913], [-6.076, 5.69, -0.913], [-3.038, 5.69, -0.913], [-1.519, 4.504, 0.913], [-7.596, 4.504, 0.913], [-4.557, 4.504, 0.913], [-1.519, 1.308, 1.02], [-7.596, 1.308, 1.02], [-4.557, 1.308, 1.02], [0.0, 0.099, 1.087], [-6.076, 0.099, 1.087], [-3.038, 0.099, 1.087], [-1.519, 2.918, 1.897], [-7.596, 2.918, 1.897], [-4.557, 2.918, 1.897], [0.0, 2.961, 2.931], [-6.076, 2.961, 2.931], [-3.038, 2.961, 2.931], [0.0, 5.772, 3.02], [-6.076, 5.772, 3.02], [-3.038, 5.772, 3.02], [-7.596, 0.006, 4.054], [-4.557, 0.006, 4.054], [-1.519, 0.006, 4.054], [0.0, 2.826, 4.864], [-6.076, 2.826, 4.864], [-3.038, 2.826, 4.864], [-7.596, 1.616, 4.931], [-4.557, 1.616, 4.931], [-1.519, 1.616, 4.931], [-7.597, 4.232, 5.063], [-4.541, 4.227, 5.054], [-1.534, 4.232, 5.064], [-6.046, 3.046, 6.884], [-0.02, 3.062, 6.886], [-3.044, 3.032, 6.928], [-6.051, 5.643, 6.941], [-0.027, 5.661, 6.978], [-3.044, 5.657, 7.017], [-7.604, 4.471, 7.022], [-4.549, 4.435, 7.032], [-1.532, 4.447, 7.048], [-6.009, 1.441, 7.792], [-0.033, 1.47, 7.825], [-3.022, 1.449, 7.91], [-7.561, 1.468, 8.766], [-1.507, 1.506, 8.958], [-7.61, 4.394, 8.952], [-4.555, 1.383, 8.967], [-4.584, 4.311, 9.021], [-1.546, 4.403, 9.041], [-6.126, 4.27, 9.991], [0.0, 4.519, 10.029], [-3.063, 4.32, 10.04], [-7.617, 1.54, 10.618], [-8.953, 2.904, 10.896], [-6.1, 2.648, 10.897], [-9.069, 0.331, 10.894], [-4.501, 1.518, 10.896], [-1.329, 1.722, 10.916], [-2.987, 2.699, 10.981], [-6.339, 5.764, 11.168], [-3.303, 5.753, 11.239], [-4.823, 1.565, 12.833], [-1.406, 4.505, 12.893], [-1.069, 1.616, 12.886], [-6.515, 5.365, 13.005], [-3.164, 5.034, 13.044], [-0.572, 1.725, 14.558], [-5.022, 1.751, 14.584], [-0.536, 4.435, 14.624], [-4.983, 4.47, 14.648], [-7.402, 0.204, 15.248], [-7.358, 3.097, 15.356], [-2.798, 0.251, 15.416], [-2.803, 3.058, 15.451], [-0.511, 0.157, 16.888], [-5.108, 0.205, 16.905], [-0.518, 3.136, 16.957], [-5.106, 3.123, 16.992], [-7.369, 1.646, 17.597], [-7.358, 4.593, 17.662], [-2.808, 1.653, 17.685], [-2.809, 4.586, 17.697], [-5.095, 4.596, 19.26], [-0.524, 4.584, 19.246], [-5.093, 1.623, 19.269], [-0.521, 1.63, 19.25], [-7.366, 3.114, 20.008], [-2.81, 3.111, 20.028], [-7.367, 0.194, 20.036], [-2.806, 0.197, 20.052], [-5.088, 0.195, 21.602], [-0.528, 0.205, 21.59], [-5.087, 3.111, 21.578], [-0.527, 3.109, 21.566], [-7.363, 1.676, 22.352], [-2.809, 1.675, 22.361], [-7.366, 4.535, 22.325], [-2.81, 4.534, 22.339]]}, "structure_relaxed_in_r2scan": {"lattice_angstrom": [[0.0, 5.808, 0.0], [-9.115, 0.0, 0.0], [-0.527, 0.407, 39.885]], "species": ["Ir", "Ir", "W", "W", "Ir", "Ir", "Ir", "Ir", "Ir", "Ir", "Ir", "Ir", "Ir", "Ir", "W", "W", "Ga", "O", "O", "O", "O", "Ga", "Ga", "O", "O", "Ga", "Ga", "Ga", "O", "O", "O", "O", "O", "O", "Ga", "Ga", "Ga", "Ga", "Ga", "Ga", "O", "O", "O", "O", "O", "O", "O", "O", "O", "O", "O", "O", "Ga", "Ga", "Ga", "Ga", "Ga", "Ga", "O", "O", "O", "O", "O", "O", "Ga", "Ga", "Ga", "Ga", "Ga", "Ga", "O", "O", "O", "O", "O", "O", "O", "O", "O", "O", "O", "O", "Ga", "Ga", "Ga", "Ga", "Ga", "Ga", "O", "O", "O", "O", "O", "O", "Ga", "Ga", "Ga", "Ga", "Ga", "Ga", "O", "O", "O", "O", "O", "O", "O", "O", "O", "O", "O", "O", "Ga", "Ga", "Ga", "Ga", "Ga", "Ga", "O", "O", "O", "O", "O", "O", "Ga", "Ga", "Ga", "Ga", "O", "O", "O", "Ga", "Ga", "O", "O", "O", "O", "O", "O", "Ga", "Ga", "W", "W", "Ir", "Ir", "Ir", "Ir", "Ir", "Ir", "Ir", "Ir", "Ir", "Ir", "W", "Ir", "W", "Ir", "W", "W", "Ir", "Ir", "Ir", "Ir", "Ir", "Ir", "Ir", "Ir", "Ir", "Ir", "Ir", "Ir", "W", "W"], "cartesian_positions_angstrom": [[-9.114, 4.155, -16.081], [-4.558, 4.158, -16.073], [-9.117, 1.303, -16.004], [-4.558, 1.292, -15.965], [-2.28, 5.566, -15.336], [-6.835, 5.57, -15.343], [-2.265, 2.795, -15.281], [-6.849, 2.791, -15.286], [-9.113, 5.676, -13.827], [-4.559, 5.635, -13.768], [-4.558, 2.736, -13.751], [-9.114, 2.767, -13.716], [-2.198, 4.245, -13.068], [-6.916, 4.243, -13.073], [-2.32, 1.22, -13.125], [-6.804, 1.218, -13.124], [-9.116, 3.085, -11.228], [-1.879, 1.387, -11.184], [-7.233, 1.384, -11.184], [-7.526, 4.2, -10.909], [-1.589, 4.202, -10.907], [-3.154, 3.01, -10.807], [-5.96, 3.01, -10.81], [-4.556, 1.715, -10.778], [-4.557, 4.299, -10.704], [-7.554, 0.002, -9.981], [-1.56, 0.005, -9.982], [-4.557, 0.12, -9.915], [-9.115, 2.849, -9.073], [-9.114, 0.083, -9.047], [-6.096, 0.078, -8.906], [-3.019, 0.079, -8.906], [-3.014, 2.896, -8.868], [-6.1, 2.896, -8.869], [-1.462, 2.912, -7.916], [-7.652, 2.911, -7.917], [-4.558, 2.918, -7.854], [0.0, 5.758, -7.037], [-6.086, 5.719, -7.011], [-3.028, 5.719, -7.011], [-1.481, 4.522, -7.01], [-7.633, 4.522, -7.01], [-4.557, 4.52, -6.949], [-7.629, 1.343, -6.88], [-1.485, 1.343, -6.88], [-4.558, 1.331, -6.856], [-3.025, 0.156, -5.04], [0.0, 0.158, -5.03], [-6.089, 0.156, -5.04], [-3.038, 2.77, -4.931], [0.0, 2.77, -4.931], [-6.076, 2.77, -4.931], [-1.519, 1.561, -4.864], [-7.596, 1.561, -4.864], [-4.557, 1.561, -4.864], [-3.038, 4.38, -4.054], [0.0, 4.38, -4.054], [-6.076, 4.38, -4.054], [-1.519, 4.423, -3.02], [-7.596, 4.423, -3.02], [-4.557, 4.423, -3.02], [-1.519, 1.426, -2.931], [-7.596, 1.426, -2.931], [-4.557, 1.426, -2.931], [0.0, 1.469, -1.897], [-6.076, 1.469, -1.897], [-3.038, 1.469, -1.897], [-1.519, 4.288, -1.087], [-7.596, 4.288, -1.087], [-4.557, 4.288, -1.087], [0.0, 3.079, -1.02], [-6.076, 3.079, -1.02], [-3.038, 3.079, -1.02], [0.0, 5.69, -0.913], [-6.076, 5.69, -0.913], [-3.038, 5.69, -0.913], [-1.519, 4.504, 0.913], [-7.596, 4.504, 0.913], [-4.557, 4.504, 0.913], [-1.519, 1.308, 1.02], [-7.596, 1.308, 1.02], [-4.557, 1.308, 1.02], [0.0, 0.099, 1.087], [-6.076, 0.099, 1.087], [-3.038, 0.099, 1.087], [-1.519, 2.918, 1.897], [-7.596, 2.918, 1.897], [-4.557, 2.918, 1.897], [0.0, 2.961, 2.931], [-6.076, 2.961, 2.931], [-3.038, 2.961, 2.931], [0.0, 5.772, 3.02], [-6.076, 5.772, 3.02], [-3.038, 5.772, 3.02], [-7.596, 0.006, 4.054], [-4.557, 0.006, 4.054], [-1.519, 0.006, 4.054], [0.0, 2.826, 4.864], [-6.076, 2.826, 4.864], [-3.038, 2.826, 4.864], [-7.596, 1.616, 4.931], [-4.557, 1.616, 4.931], [-1.519, 1.616, 4.931], [-7.597, 4.223, 5.035], [-4.542, 4.219, 5.026], [-1.533, 4.223, 5.036], [-6.047, 3.044, 6.861], [-0.019, 3.058, 6.866], [-3.046, 3.032, 6.901], [-6.051, 5.639, 6.909], [-0.028, 5.658, 6.939], [-3.043, 5.654, 6.982], [-7.605, 4.468, 7.021], [-4.548, 4.433, 7.036], [-1.531, 4.444, 7.052], [-6.009, 1.434, 7.786], [-0.032, 1.458, 7.823], [-3.025, 1.441, 7.905], [-7.56, 1.456, 8.74], [-1.509, 1.505, 8.924], [-7.615, 4.384, 8.928], [-4.556, 1.374, 8.937], [-4.582, 4.31, 8.999], [-1.549, 4.398, 9.015], [-6.13, 4.262, 9.978], [-0.007, 4.49, 10.032], [-3.062, 4.319, 10.039], [-7.608, 1.503, 10.609], [-8.945, 2.864, 10.839], [-6.096, 2.623, 10.831], [-9.078, 0.32, 10.828], [-4.5, 1.506, 10.904], [-1.331, 1.7, 10.929], [-2.988, 2.682, 10.938], [-6.349, 5.743, 11.143], [-3.282, 5.776, 11.196], [-4.869, 1.547, 12.802], [-1.358, 4.47, 12.758], [-1.008, 1.602, 12.844], [-6.537, 5.302, 13.017], [-3.097, 5.02, 13.04], [-0.584, 1.78, 14.53], [-5.014, 1.832, 14.546], [-0.576, 4.448, 14.576], [-4.957, 4.48, 14.635], [-7.411, 0.228, 15.217], [-7.345, 3.143, 15.313], [-2.785, 0.243, 15.367], [-2.798, 3.097, 15.407], [-0.516, 0.168, 16.863], [-5.106, 0.255, 16.865], [-0.521, 3.195, 16.926], [-5.106, 3.134, 16.973], [-7.375, 1.671, 17.5], [-7.344, 4.62, 17.613], [-2.798, 1.669, 17.587], [-2.815, 4.614, 17.653], [-5.089, 4.621, 19.216], [-0.524, 4.609, 19.207], [-5.084, 1.647, 19.216], [-0.522, 1.665, 19.178], [-7.364, 3.112, 19.922], [-2.803, 3.108, 19.951], [-7.367, 0.254, 19.945], [-2.802, 0.263, 19.97], [-5.088, 0.246, 21.527], [-0.522, 0.271, 21.513], [-5.088, 3.115, 21.498], [-0.522, 3.104, 21.485], [-7.368, 1.701, 22.252], [-2.803, 1.7, 22.262], [-7.361, 4.57, 22.201], [-2.808, 4.572, 22.214]]}}, {"contact_face": "(0001)", "contact_strains_percent": [5.4, -4.5], "area_angstrom2": 52.9, "formula": "Ga48Ir36O72W12", "electron_barrier_eV": 0.66, "hole_barrier_eV": 3.53, "interface_energy_J_per_m2": 2.8, "k_mesh": [6, 4, 1], "largest_force_eV_per_angstrom": 0.122, "relaxation_settled": true, "thickest_mixed_layer_angstrom": 0.0, "contact_atoms": 48, "contact_atoms_over_3.6_angstrom_from_the_semiconductors": 32, "structure_from_the_learned_potential": {"lattice_angstrom": [[0.0, 5.808, 0.0], [-9.115, 0.0, 0.0], [-3.473, 1.855, 37.677]], "species": ["W", "Ir", "Ir", "Ir", "W", "Ir", "Ir", "Ir", "Ir", "Ir", "Ir", "Ir", "Ir", "Ir", "W", "W", "O", "O", "O", "Ga", "O", "Ga", "Ga", "O", "O", "Ga", "Ga", "Ga", "O", "O", "O", "O", "O", "O", "Ga", "Ga", "Ga", "Ga", "Ga", "Ga", "O", "O", "O", "O", "O", "O", "O", "O", "O", "O", "O", "O", "Ga", "Ga", "Ga", "Ga", "Ga", "Ga", "O", "O", "O", "O", "O", "O", "Ga", "Ga", "Ga", "Ga", "Ga", "Ga", "O", "O", "O", "O", "O", "O", "O", "O", "O", "O", "O", "O", "Ga", "Ga", "Ga", "Ga", "Ga", "Ga", "O", "O", "O", "O", "O", "O", "Ga", "Ga", "Ga", "Ga", "Ga", "Ga", "O", "O", "O", "O", "O", "O", "O", "O", "O", "O", "O", "O", "Ga", "Ga", "Ga", "Ga", "Ga", "Ga", "O", "O", "O", "O", "O", "O", "Ga", "Ga", "Ga", "O", "O", "Ga", "Ga", "O", "Ga", "O", "O", "O", "W", "W", "Ir", "Ir", "Ir", "Ir", "Ir", "Ir", "Ir", "Ir", "Ir", "W", "Ir", "Ir", "Ir", "W", "Ir", "Ir", "Ir", "Ir", "Ir", "Ir", "W", "W", "Ir", "Ir", "Ir", "Ir", "Ir", "Ir", "W", "W"], "cartesian_positions_angstrom": [[-3.611, 1.202, -15.544], [-3.563, 4.224, -15.588], [-1.263, 5.663, -15.564], [-1.319, 2.685, -15.556], [-8.161, 4.108, -15.47], [-8.107, 1.298, -15.506], [-5.829, 2.742, -15.495], [-5.881, 5.634, -15.481], [-2.954, 2.718, -13.489], [-2.837, 5.696, -13.454], [-0.614, 4.074, -13.381], [-7.507, 5.547, -13.392], [-7.388, 2.76, -13.343], [-5.129, 1.164, -13.309], [-5.08, 4.296, -13.325], [-0.624, 1.311, -13.299], [-0.982, 1.329, -11.293], [-4.762, 4.297, -11.14], [-4.746, 1.603, -11.085], [-3.141, 3.002, -11.04], [-1.456, 4.114, -10.937], [-9.017, 2.958, -10.792], [-6.164, 2.953, -10.732], [-7.544, 1.676, -10.8], [-7.6, 4.292, -10.761], [-1.449, 5.762, -10.096], [-4.588, 0.061, -10.071], [-7.591, 0.087, -9.88], [-3.015, 0.063, -9.147], [-3.075, 2.878, -9.086], [-6.021, 0.065, -8.942], [-0.038, 0.069, -8.937], [-0.012, 2.873, -8.878], [-6.062, 2.932, -8.838], [-1.575, 2.917, -7.928], [-4.515, 2.924, -7.866], [-7.609, 2.926, -7.812], [-3.028, 5.769, -7.059], [-0.024, 5.731, -7.021], [-6.058, 5.73, -7.017], [-1.561, 4.523, -7.046], [-4.509, 4.54, -7.016], [-7.599, 4.546, -6.975], [-1.564, 1.352, -6.918], [-4.518, 1.343, -6.904], [-7.592, 1.33, -6.877], [-3.033, 0.152, -5.063], [-0.02, 0.15, -5.07], [-6.061, 0.151, -5.066], [-3.038, 2.77, -4.931], [0.0, 2.77, -4.931], [-6.076, 2.77, -4.931], [-1.519, 1.561, -4.864], [-7.596, 1.561, -4.864], [-4.557, 1.561, -4.864], [-3.038, 4.38, -4.054], [0.0, 4.38, -4.054], [-6.076, 4.38, -4.054], [-1.519, 4.423, -3.02], [-7.596, 4.423, -3.02], [-4.557, 4.423, -3.02], [-1.519, 1.426, -2.931], [-7.596, 1.426, -2.931], [-4.557, 1.426, -2.931], [0.0, 1.469, -1.897], [-6.076, 1.469, -1.897], [-3.038, 1.469, -1.897], [-1.519, 4.288, -1.087], [-7.596, 4.288, -1.087], [-4.557, 4.288, -1.087], [0.0, 3.079, -1.02], [-6.076, 3.079, -1.02], [-3.038, 3.079, -1.02], [0.0, 5.69, -0.913], [-6.076, 5.69, -0.913], [-3.038, 5.69, -0.913], [-1.519, 4.504, 0.913], [-7.596, 4.504, 0.913], [-4.557, 4.504, 0.913], [-1.519, 1.308, 1.02], [-7.596, 1.308, 1.02], [-4.557, 1.308, 1.02], [0.0, 0.099, 1.087], [-6.076, 0.099, 1.087], [-3.038, 0.099, 1.087], [-1.519, 2.918, 1.897], [-7.596, 2.918, 1.897], [-4.557, 2.918, 1.897], [0.0, 2.961, 2.931], [-6.076, 2.961, 2.931], [-3.038, 2.961, 2.931], [0.0, 5.772, 3.02], [-6.076, 5.772, 3.02], [-3.038, 5.772, 3.02], [-7.596, 0.006, 4.054], [-4.557, 0.006, 4.054], [-1.519, 0.006, 4.054], [0.0, 2.826, 4.864], [-6.076, 2.826, 4.864], [-3.038, 2.826, 4.864], [-7.596, 1.616, 4.931], [-4.557, 1.616, 4.931], [-1.519, 1.616, 4.931], [-7.574, 4.237, 5.071], [-4.562, 4.234, 5.064], [-1.534, 4.236, 5.066], [-0.002, 3.056, 6.876], [-3.078, 3.043, 6.903], [-6.03, 3.034, 6.918], [-9.112, 5.649, 6.978], [-3.088, 5.654, 7.018], [-6.034, 5.672, 7.048], [-1.539, 4.465, 7.017], [-7.573, 4.465, 7.021], [-4.568, 4.426, 7.06], [-9.1, 1.462, 7.813], [-3.081, 1.463, 7.866], [-6.02, 1.47, 7.93], [-1.533, 1.453, 8.836], [-7.583, 1.512, 8.879], [-7.556, 4.318, 8.936], [-1.573, 4.32, 8.941], [-4.52, 1.511, 9.087], [-4.578, 4.322, 9.148], [-0.002, 4.299, 9.881], [-3.004, 4.324, 10.072], [-6.144, 4.431, 10.097], [-9.11, 0.092, 10.765], [-0.052, 2.709, 10.794], [-1.431, 1.433, 10.729], [-7.694, 1.427, 10.794], [-6.141, 0.271, 10.936], [-4.457, 1.379, 11.04], [-2.844, 2.785, 11.09], [-2.832, 0.093, 11.133], [-6.616, 3.057, 11.29], [-6.969, 3.08, 13.293], [-2.516, 0.094, 13.322], [-2.462, 3.217, 13.303], [-0.197, 1.63, 13.337], [-6.978, 0.303, 13.38], [-0.084, 4.645, 13.385], [-4.749, 4.5, 13.449], [-4.644, 1.668, 13.482], [-1.712, 4.569, 15.475], [-1.763, 1.632, 15.484], [-8.605, 3.087, 15.501], [-8.544, 0.28, 15.467], [-6.328, 4.519, 15.554], [-6.274, 1.712, 15.553], [-4.034, 0.164, 15.583], [-3.978, 3.186, 15.541], [-0.226, 1.653, 17.727], [-4.781, 4.545, 17.755], [-0.206, 4.602, 17.724], [-4.753, 1.697, 17.735], [-7.02, 0.224, 17.74], [-2.45, 3.129, 17.738], [-2.493, 0.201, 17.749], [-7.073, 3.108, 17.738], [-1.746, 1.635, 19.947], [-6.313, 4.541, 19.936], [-4.046, 0.205, 19.93], [-8.617, 3.109, 19.934], [-1.723, 4.588, 19.946], [-6.284, 1.695, 19.918], [-8.572, 0.236, 19.926], [-3.994, 3.138, 19.939]]}, "structure_relaxed_in_r2scan": {"lattice_angstrom": [[0.0, 5.808, 0.0], [-9.115, 0.0, 0.0], [-3.516, 1.803, 37.616]], "species": ["W", "Ir", "Ir", "Ir", "W", "Ir", "Ir", "Ir", "Ir", "Ir", "Ir", "Ir", "Ir", "Ir", "W", "W", "O", "O", "O", "Ga", "O", "Ga", "Ga", "O", "O", "Ga", "Ga", "Ga", "O", "O", "O", "O", "O", "O", "Ga", "Ga", "Ga", "Ga", "Ga", "Ga", "O", "O", "O", "O", "O", "O", "O", "O", "O", "O", "O", "O", "Ga", "Ga", "Ga", "Ga", "Ga", "Ga", "O", "O", "O", "O", "O", "O", "Ga", "Ga", "Ga", "Ga", "Ga", "Ga", "O", "O", "O", "O", "O", "O", "O", "O", "O", "O", "O", "O", "Ga", "Ga", "Ga", "Ga", "Ga", "Ga", "O", "O", "O", "O", "O", "O", "Ga", "Ga", "Ga", "Ga", "Ga", "Ga", "O", "O", "O", "O", "O", "O", "O", "O", "O", "O", "O", "O", "Ga", "Ga", "Ga", "Ga", "Ga", "Ga", "O", "O", "O", "O", "O", "O", "Ga", "Ga", "Ga", "O", "O", "Ga", "Ga", "O", "Ga", "O", "O", "O", "W", "W", "Ir", "Ir", "Ir", "Ir", "Ir", "Ir", "Ir", "Ir", "Ir", "W", "Ir", "Ir", "Ir", "W", "Ir", "Ir", "Ir", "Ir", "Ir", "Ir", "W", "W", "Ir", "Ir", "Ir", "Ir", "Ir", "Ir", "W", "W"], "cartesian_positions_angstrom": [[-3.586, 1.285, -15.51], [-3.51, 4.207, -15.574], [-1.264, 5.681, -15.564], [-1.264, 2.683, -15.568], [-8.142, 4.183, -15.475], [-8.07, 1.284, -15.497], [-5.832, 2.776, -15.499], [-5.828, 5.63, -15.473], [-2.862, 2.741, -13.463], [-2.875, 5.7, -13.468], [-0.561, 4.186, -13.426], [-7.448, 5.555, -13.387], [-7.449, 2.792, -13.379], [-5.111, 1.278, -13.337], [-5.057, 4.253, -13.362], [-0.583, 1.274, -13.289], [-0.956, 1.28, -11.277], [-4.751, 4.291, -11.092], [-4.761, 1.625, -11.075], [-3.149, 3.025, -11.034], [-1.486, 4.072, -10.799], [-9.021, 2.963, -10.827], [-6.163, 2.977, -10.696], [-7.537, 1.7, -10.759], [-7.589, 4.303, -10.742], [-1.446, 5.752, -10.064], [-4.589, 0.076, -10.076], [-7.588, 0.103, -9.878], [-3.024, 0.066, -9.113], [-3.091, 2.876, -9.033], [-6.014, 0.075, -8.919], [-0.025, 0.071, -8.906], [-0.004, 2.874, -8.871], [-6.062, 2.951, -8.796], [-1.57, 2.925, -7.941], [-4.517, 2.934, -7.841], [-7.618, 2.932, -7.811], [-3.029, 5.778, -7.071], [-0.021, 5.732, -7.015], [-6.06, 5.731, -7.014], [-1.562, 4.525, -7.024], [-4.51, 4.546, -6.972], [-7.6, 4.541, -6.935], [-1.557, 1.361, -6.892], [-4.527, 1.349, -6.866], [-7.592, 1.338, -6.849], [-3.029, 0.158, -5.036], [-0.022, 0.155, -5.043], [-6.066, 0.157, -5.036], [-3.038, 2.77, -4.931], [0.0, 2.77, -4.931], [-6.076, 2.77, -4.931], [-1.519, 1.561, -4.864], [-7.596, 1.561, -4.864], [-4.557, 1.561, -4.864], [-3.038, 4.38, -4.054], [0.0, 4.38, -4.054], [-6.076, 4.38, -4.054], [-1.519, 4.423, -3.02], [-7.596, 4.423, -3.02], [-4.557, 4.423, -3.02], [-1.519, 1.426, -2.931], [-7.596, 1.426, -2.931], [-4.557, 1.426, -2.931], [0.0, 1.469, -1.897], [-6.076, 1.469, -1.897], [-3.038, 1.469, -1.897], [-1.519, 4.288, -1.087], [-7.596, 4.288, -1.087], [-4.557, 4.288, -1.087], [0.0, 3.079, -1.02], [-6.076, 3.079, -1.02], [-3.038, 3.079, -1.02], [0.0, 5.69, -0.913], [-6.076, 5.69, -0.913], [-3.038, 5.69, -0.913], [-1.519, 4.504, 0.913], [-7.596, 4.504, 0.913], [-4.557, 4.504, 0.913], [-1.519, 1.308, 1.02], [-7.596, 1.308, 1.02], [-4.557, 1.308, 1.02], [0.0, 0.099, 1.087], [-6.076, 0.099, 1.087], [-3.038, 0.099, 1.087], [-1.519, 2.918, 1.897], [-7.596, 2.918, 1.897], [-4.557, 2.918, 1.897], [0.0, 2.961, 2.931], [-6.076, 2.961, 2.931], [-3.038, 2.961, 2.931], [0.0, 5.772, 3.02], [-6.076, 5.772, 3.02], [-3.038, 5.772, 3.02], [-7.596, 0.006, 4.054], [-4.557, 0.006, 4.054], [-1.519, 0.006, 4.054], [0.0, 2.826, 4.864], [-6.076, 2.826, 4.864], [-3.038, 2.826, 4.864], [-7.596, 1.616, 4.931], [-4.557, 1.616, 4.931], [-1.519, 1.616, 4.931], [-7.573, 4.232, 5.044], [-4.567, 4.228, 5.036], [-1.529, 4.229, 5.036], [-0.003, 3.049, 6.849], [-3.069, 3.039, 6.867], [-6.037, 3.027, 6.893], [-9.11, 5.653, 6.937], [-3.084, 5.648, 6.972], [-6.033, 5.669, 7.024], [-1.535, 4.463, 7.013], [-7.574, 4.463, 7.015], [-4.566, 4.417, 7.07], [-9.091, 1.455, 7.81], [-3.078, 1.453, 7.84], [-6.024, 1.462, 7.942], [-1.533, 1.437, 8.794], [-7.591, 1.515, 8.87], [-7.569, 4.314, 8.906], [-1.581, 4.31, 8.918], [-4.503, 1.517, 9.032], [-4.57, 4.317, 9.112], [-0.007, 4.284, 9.877], [-3.005, 4.31, 10.076], [-6.149, 4.444, 10.064], [-9.121, 0.082, 10.744], [-0.058, 2.687, 10.755], [-1.431, 1.41, 10.693], [-7.689, 1.423, 10.827], [-6.11, 0.314, 10.803], [-4.448, 1.361, 11.033], [-2.832, 2.762, 11.076], [-2.843, 0.095, 11.09], [-6.637, 3.107, 11.275], [-7.009, 3.115, 13.285], [-2.536, 0.136, 13.359], [-2.478, 3.101, 13.337], [-0.135, 1.593, 13.377], [-7.027, 0.192, 13.426], [-0.144, 4.638, 13.385], [-4.712, 4.491, 13.468], [-4.731, 1.645, 13.461], [-1.764, 4.569, 15.47], [-1.757, 1.601, 15.497], [-8.639, 3.102, 15.495], [-8.562, 0.2, 15.474], [-6.326, 4.506, 15.562], [-6.328, 1.707, 15.568], [-4.084, 0.178, 15.572], [-4.003, 3.098, 15.51], [-0.219, 1.638, 17.704], [-4.774, 4.514, 17.724], [-0.223, 4.563, 17.713], [-4.772, 1.67, 17.719], [-7.026, 0.186, 17.737], [-2.462, 3.095, 17.715], [-2.507, 0.19, 17.711], [-7.09, 3.103, 17.706], [-1.77, 1.621, 19.901], [-6.335, 4.516, 19.896], [-4.082, 0.192, 19.877], [-8.646, 3.092, 19.899], [-1.773, 4.552, 19.91], [-6.333, 1.674, 19.89], [-8.601, 0.19, 19.904], [-4.017, 3.086, 19.909]]}}], "notes_on_the_results": {"notes": ["the valence edge is the highest level on the k-mesh, without spin–orbit coupling, so the gap and the hole barrier may be a little over this method's converged values"]}, "run_times": ["structure search with the learned potential PET-MAD, 2 runs (168 to 173 atoms): 570 to 708 s each on 16 vCPUs (AMD EPYC, Intel Xeon).", "r²SCAN relaxation, 2 runs (168 to 173 atoms): 347 to 413 s each on 16 vCPUs (AMD EPYC).", "r²SCAN single point (173 atoms): 2,027 s on 16 vCPUs (AMD EPYC).", "r²SCAN single point (168 atoms): 512 s on 16 vCPUs (AMD EPYC)."]}